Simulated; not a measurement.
{"formula": "CdTe", "space_group": "F-43m", "property": "the optical frequencies, with the atoms that move in each", "method": {"name": "lattice dynamics at Γ, starting from the crystal as relaxed in vdW-DF3-opt2", "program": "VASP 6.6.1", "run_in": "vdW-DF3-opt2", "as_run": ["VASP calculated the vibrations at Γ from displacements in vdW-DF3-opt2, for the relaxed crystal."], "in_general": "The harmonic frequencies at the zone centre of the primitive cell are calculated in the ground state's own method and magnetic order, for a metal or an insulator. They leave out the longitudinal shift, anharmonicity and the rest of the zone, so they can't show that a crystal is stable. Against 15 or more crystals' measurements, r²SCAN's and HSE06's highest frequency was typically 2 or 3% off, more if soft. Our DFT code gives the force constants, or VASP the forces on displaced atoms, from which our own scripts take them. The scripts impose the crystal's symmetry and the acoustic sum rule, and find the modes."}, "notes": ["VASP calculated the vibrations at Γ from displacements in vdW-DF3-opt2, for the relaxed crystal."], "values": {"lowest_optical_vibration_at_Γ_in_cm⁻¹": 138, "highest_vibration_at_Γ_without_the_longitudinal_shift_in_cm⁻¹": 138}, "structure": {"cell": {"a": 6.542}, "sites": [["Cd", "4a", 0, 0, 0], ["Te", "4c", 0.25, 0.25, 0.25]], "relaxed_in": "vdW-DF3-opt2", "starting_structure": "a measured one from the Crystallography Open Database"}, "notes_on_the_results": {"notes": ["Optical vibrations at Γ in cm⁻¹: 138 (×3). Its kinetic energy is 53% Cd and 47% Te. In a polar crystal these are the transverse frequencies.", "Each element's frequency in cm⁻¹, if one of its atoms moved in every primitive cell, all in step, with the other atoms held, as a root mean square over sites and directions: Cd 101 and Te 94. The root mean square of all the frequencies at Γ, with the three acoustic ones as zero, is 97 cm⁻¹."]}, "run_times": {"this_calculation": ["VASP, vdW-DF3-opt2 forces in one displaced cell for Γ phonons, 2 runs (2 atoms, 8×8×8 k-mesh): 30 to 46 s each on 16 vCPUs (AMD EPYC)."]}}